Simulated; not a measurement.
{"formula": "MgHgO2", "space_group": "R-3m", "property": "point defect", "of": {"defect": "Al on Mg's site"}, "method": {"name": "r²SCAN supercell at one k-point, searched from several starting structures in PBEsol, corrected for its size, and set against HSE06's band edges", "program": "VASP 6.6.1, with our DFT code for the band edges and the permittivity, and pydefect 0.10.1 for the correction", "known_error": "Twenty donors' levels were 0.15 eV from measured ones on average, but the seven deeper than 0.1 eV were 0.4 off and the worst 1.4; formation energies were 0.5 eV off for Schottky and Frenkel pairs, nearly all in halides, and a like calculation of neutral oxygen vacancies was 0.8 eV off."}, "notes": ["Charges from +1 to −1 were calculated, in a supercell of 64 atoms whose images lie 9.5 Å apart. There, at one mean-value k-point, away from Γ, VASP relaxed nine defect structures with PBEsol, and then, with r²SCAN, the best at each charge that the defect held. A relaxation stops, often at its first step in the second functional, once it is predicted to gain under 4 meV more in the first or 8 meV in the second, and that gain is counted. One that runs out of steps may have up to 50 meV left. The size correction (after Kumagai and Oba) uses a static permittivity of 7.3 to 9.9 by axis.", "The remaining notes are on the crystal's structure and ground state.", "The gap in r²SCAN is typically 20 to 30% too narrow, by our tests.", "With spin–orbit coupling a gap in r²SCAN is usually too narrow, so it needn't be nearer the real one than the gap without."], "caution": "Some of these results are doubtful; see the notes after them.", "values": {"host_band_gap_eV": 3.21, "stable_charges": [1, 0], "further_charges_may_be_stable": true, "transition_levels": [{"charges": "+1/0", "above_valence_band_eV": null, "below_conduction_band_eV": null}], "formation_energy_with_fermi_level_at_valence_band_top_eV": {"+1": -1.45, "0": null}, "formation_energy_with_fermi_level_in_mid_gap_eV": 0.16, "growth_for_these_energies": {"chemical_potentials_from_elements_at_0_K_eV": {"Al": -7.2, "Mg": -5.13}, "in_equilibrium_with": ["elemental Hg", "solid MgO from the Materials Project", "solid MgAl₂O₄ from the Materials Project"]}, "unpaired_electrons": {"+1": 0, "0": 1}}, "structure": {"cell": {"a": 3.199, "c": 18.042}, "sites": [["Mg", "3a", 0, 0, 0], ["Hg", "3b", 0, 0, 0.5], ["O", "6c", 0, 0, 0.3905]], "relaxed_in": "r²SCAN", "starting_structure": "a calculated one, made by putting other elements into a structure from the Materials Project or the Crystallography Open Database and relaxing it with the learned potential PET-OMat"}, "ground_state": {"method": "r²SCAN", "program": "our DFT code", "energy_above_hull_meV_per_atom": 0, "magnetic_order": "none"}, "notes_on_the_results": {"notes": ["Aligned by the mean electrostatic potential, HSE06's valence-band top lies 0.79 eV below r²SCAN's, and its conduction-band bottom 0.02 eV above r²SCAN's, whose gap is 2.40 eV with the supercell's settings. These values leave out spin–orbit coupling, which narrows the ground state's gap by 0.13 eV. Unless it is said below, a deep level stays put while those edges move, so its depth changes by that edge's shift.", "It isn't known whether the defect can turn negative.", "At a charge of +1, it has 6 O at 1.95 Å, where Mg had 6 O at 2.12 Å. At a charge of 0 the defect has the localised electron. 26% of its orbital is on one Hg, with 36% in all on two O nearby. The Hg's 2 bonds to O, of 2.00 Å, lengthen by between 0.13 and 0.17 Å.", "By these energies the crystal can't form from O₂ at 1000 K and 1 bar (−1.10 eV for O), so the growth that needs the least of that gas is taken, whether or not it is the best.", "The following capture's numbers are only for information, and aren't settled, since the energy of one of its two charges isn't. At a charge of 0 the defect can capture a hole from the valence-band top, which frees 2.77 eV. The atoms then move, by 2.4 amu^½ Å in mass-weighted distance, and give 0.65 eV to phonons, so the emission peaks at 2.12 eV. Of that relaxation, 0.15 eV is the correction for the cell's size, mostly for the ions' polarisation beyond it. The motion and its forces are only those within the cell. By the forces that set off that motion, the phonons' mean energy is 60 meV, and so the Huang–Rhys factor is 11. That makes the band 0.46 eV wide at half its height in the cold, and 0.51 eV at 300 K. The two states' parabolas cross 1.7 eV up, which is the classical barrier to capture without light. Any error in HSE06's gap passes into these energies.", "At a charge of −1 the extra electrons spread widely from each of the search's usual starting structures that settled in PBEsol, whose conduction band lies too low. So three distorted starting structures were relaxed again at a k-point where that band lies 0.22 eV higher. None gave a settled structure with those electrons localised in the gap. A DX centre isn't ruled out.", "At a charge of 0 the electron is loosely trapped. In our tests such ones came out up to 1.1 eV deeper than in HSE06, so that charge's energy and levels aren't settled.", "These numbers aren't settled, and are only for information. With the Fermi level at the valence-band top, the formation energy came out at 1.32 eV at a charge of 0. A localised carrier's energy is from an orbital of the distorted cell without it, and moves with its band edge from r²SCAN to HSE06. Counted from the valence-band top, the runs put the level (+1/0) at 2.77 eV.", "With the Fermi level less than 1.45 eV above the valence-band top its energy is below zero, so it would form until it had pushed the Fermi level back.", "Only the nearest neighbours are listed, so longer bonds may be left out. HSE06 often makes so wide a gap too narrow, by a few tenths of an eV or, in the widest, by over 2 eV, so levels may lie further from one edge or both than is given, and one just inside the true gap may be missed. The edges' error also passes into the formation energies of charged states, and of those with a shallow or localised carrier."]}, "run_times": {"this_property": ["Our DFT code, r²SCAN single point (4 atoms, 196 k-points): 3 s on 4 vCPUs (AMD EPYC 9R45).", "Our DFT code, HSE06 single point with band energies (4 atoms, 196 k-points, bands at 3 k-points): 15 s on 16 vCPUs (Intel Xeon).", "Our DFT code, r²SCAN single point with band energies (4 atoms, 432 k-points, bands at 4 k-points): 4 s on 4 vCPUs (Intel Xeon 6975P-C).", "Our DFT code, r²SCAN DFPT Γ-point phonons, permittivity and Born charges with their ground state (4 atoms, 338 k-points, further k-points of its own for the field's response): 25 s on 4 vCPUs (Intel Xeon 6975P-C).", "pydefect, finite-size charge corrections, 11 runs: 3 to 4 s each on 4 vCPUs (AMD EPYC), summing to 34 s.", "Its runs, timed or not, include those on the perfect crystal, and any on an element, but not those behind its hull of competing phases."]}}